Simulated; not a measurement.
{"formula": "Rb2CaCl3F", "space_group": "Immm", "property": "orbital make-up of the electronic states", "method": {"name": "r²SCAN+rVV10, with Löwdin's projections of the states", "program": "our DFT code", "known_error": "In our tests on 61 crystals, our DFT code and VASP agreed within 0.05 eV on a centre and 1 point on a share nine times in ten, but another choice of orbitals often changes a share by 10 to 60% of itself, and typically moves a centre by 0.1 eV, or by 0.3 for an early metal's d and 0.7 for a metal's p."}, "notes": ["Our DFT code projects the states on free atoms' orbitals, made orthogonal by Löwdin's method, and our own script averages over energy, so counts and shares are approximate.", "A shell's centre is the mean energy of the middle 80% of its filled states, over all its element's atoms, and its marks are the means around their 10% and 90% points. Its count includes its share of the bonds, so a formally empty shell has one too.", "What a shell has below the lowest energy that is counted, as in the 2s bands of N, O and F, is left out, so its count can be short.", "Energies are from the valence-band top, and states are counted down to −12 eV, or −17 for Rb 4p. A shell may have gaps between its marks, so its centre is a mean and needn't be a level. Weight in a distant band can pull a mark far out, and the centre too.", "The shares of the highest filled and the lowest empty state are means over any states that are degenerate with them. Those within 0.3 eV can differ, since a flatter band nearby can outweigh that state.", "The empty d shell of Ca is projected on for the shares, and not for the counts.", "The d shell of Ca is wide enough to take in part of the neighbours' states, so its weight in the filled states can be too high.", "These states are calculated without spin–orbit coupling, which would split Rb 4p.", "The remaining notes are on the crystal's structure and ground state.", "The gap of a halide in r²SCAN+rVV10 is typically 25 to 35% too narrow, by our tests."], "caution": "Some of these results are doubtful; see the notes after them.", "values": {"filled_shells": {"Rb 4p": {"electrons_per_atom": 6.0, "centre_eV": -8.35, "lower_mark_eV": -8.5, "upper_mark_eV": -8.3}, "Cl 3p": {"electrons_per_atom": 5.8, "centre_eV": -0.72, "lower_mark_eV": -1.7, "upper_mark_eV": -0.2}, "F 2p": {"electrons_per_atom": 5.8, "centre_eV": -1.88, "lower_mark_eV": -2.5, "upper_mark_eV": -1.1}}, "shares_within_0.3_eV_of_the_valence_band_top_percent": {"Cl 3p": 96, "F 2p": 2, "Ca 3d": 1, "the rest": 1}, "shares_within_0.3_eV_of_the_conduction_band_bottom_percent": {"Cl 3p": 1, "Ca 3d": 1, "the rest": 98}, "shares_of_the_highest_filled_state_percent": {"Cl 3p": 99, "F 2p": 1, "the rest": 1}, "shares_of_the_lowest_empty_state_percent": {"Ca 3d": 1, "the rest": 99}}, "structure": {"cell": {"a": 4.363, "b": 5.334, "c": 16.964}, "sites": [["Rb", "4i", 0, 0, 0.3529], ["Ca", "2a", 0, 0, 0], ["Cl", "2d", 0.5, 0, 0.5], ["Cl", "4i", 0, 0, 0.1627], ["F", "2b", 0, 0.5, 0.5]], "relaxed_in": "r²SCAN+rVV10", "starting_structure": "a calculated one from the Alexandria database"}, "ground_state": {"method": "r²SCAN+rVV10", "program": "our DFT code", "energy_above_hull_meV_per_atom": 41, "magnetic_order": "none"}, "notes_on_the_results": {"notes": ["The highest energy at which Rb 4p holds most of the states is −8.22 eV, and the next band begins 5.35 eV above that.", "The rest of the states lies in shells that aren't named, such as most elements' outer s, or in no orbital, as between the atoms. At the conduction-band bottom it is so large that the named shells are a poor description. Most metals' empty p shells aren't projected on, so their neighbours' counts and shares take in part of that weight."]}, "run_times": {"this_property": ["Our DFT code, r²SCAN+rVV10 single point with density of states, 2 runs (7 atoms, 6×6×6 k-mesh, 13×13×13 k-mesh for the density of states): 30 to 32 s each on 16 vCPUs (Intel Xeon).", "Of these, the runs added for the analysis of the shells (methods run: r²SCAN+rVV10) used 8.0 vCPU-minutes.", "Of these, the runs added for the analysis of the band edges (methods run: r²SCAN+rVV10) used 8.5 vCPU-minutes.", "A calculation may also rest on runs that weren't added for it."]}}